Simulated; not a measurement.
{"formula": "La2V2N3", "space_group": "C2/m", "property": "Bader charges", "method": {"name": "r²SCAN, with Bader's analysis of the density", "program": "our DFT code", "known_error": "In our tests on over 100 crystals, our DFT code's and VASP's mean charges of an element differed by 0.01 e in the median, and by about 0.3 e at most, in perchlorates, where our DFT code's match a calculation with all the electrons."}, "notes": ["A Bader charge is not an oxidation state: in a salt it's usually smaller, and in an alloy it also counts how the atoms share the space.", "Our own script averages the atoms' charges, and gives any maximum of the density on a bond between two like atoms of a non-metal or metalloid to those atoms.", "Electrons between the atoms, as in an electride, count as an atom's unless the density has a maximum there.", "The remaining notes are on the crystal's structure and ground state.", "r²SCAN can give a metal moments that are too large, or that the real one lacks, and can choose the wrong order."], "values": {"mean_charges_e": {"La": 1.34, "V": 1.26, "N": -1.73}, "mean_basin_volumes_Å3": {"La": 20.9, "V": 11.4, "N": 12.8}}, "structure": {"cell": {"a": 11.875, "b": 3.402, "c": 5.729, "beta": 117.25}, "sites": [["La", "4i", 0.3972, 0, 0.1898], ["V", "4i", 0.1641, 0, 0.3262], ["N", "2a", 0, 0, 0], ["N", "4i", 0.2574, 0, 0.7162]], "relaxed_in": "r²SCAN", "starting_structure": "a calculated one from the Alexandria database"}, "ground_state": {"method": "r²SCAN", "program": "our DFT code", "energy_above_hull_meV_per_atom": 75, "magnetic_order": "antiferromagnetic"}, "run_times": {"this_property": ["Our DFT code, r²SCAN single point with Bader charges (14 atoms, 480 k-points, spin-polarised): 52 s on 16 vCPUs (AMD EPYC)."]}}